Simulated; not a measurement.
{"formula": "Sb2S3", "space_group": "Pnma", "property": "the optical frequencies, with the atoms that move in each", "method": {"name": "lattice dynamics at Γ, starting from the crystal as relaxed in SCAN", "program": "VASP 6.6.1", "run_in": "SCAN", "as_run": ["VASP calculated the vibrations at Γ from displacements in SCAN, for the relaxed crystal."], "in_general": "The harmonic frequencies at the zone centre of the primitive cell are calculated in the ground state's own method and magnetic order, for a metal or an insulator. They leave out the longitudinal shift, anharmonicity and the rest of the zone, so they can't show that a crystal is stable. Against 15 or more crystals' measurements, r²SCAN's and HSE06's highest frequency was typically 2 or 3% off, more if soft. Our DFT code gives the force constants, or VASP the forces on displaced atoms, from which our own scripts take them. The scripts impose the crystal's symmetry and the acoustic sum rule, and find the modes."}, "notes": ["VASP calculated the vibrations at Γ from displacements in SCAN, for the relaxed crystal."], "caution": "Some of these results are doubtful; see the notes after them.", "structure": {"cell": {"a": 11.725, "b": 3.85, "c": 11.241}, "sites": [["Sb", "4c", 0.0346, 0.25, 0.1736], ["Sb", "4c", 0.3555, 0.25, 0.9676], ["S", "4c", 0.0472, 0.25, 0.6243], ["S", "4c", 0.2042, 0.25, 0.3124], ["S", "4c", 0.3737, 0.25, 0.56]], "relaxed_in": "SCAN", "starting_structure": "a measured one from the Crystallography Open Database"}, "values": {"lowest_optical_vibration_at_Γ_in_cm⁻¹": 19, "highest_vibration_at_Γ_without_the_longitudinal_shift_in_cm⁻¹": 338}, "notes_on_the_results": {"notes": ["Optical vibrations at Γ in cm⁻¹, each with the element that has the largest share of its kinetic energy: 19 (80% Sb), 33 (73% Sb), 40 (74% Sb), 41 (98% Sb), 42 (85% Sb), 43 (98% Sb), 44 (86% Sb), 47 (90% Sb), 51 (90% Sb), 58 (88% Sb), 59 (89% Sb), 59 (71% Sb), 66 (75% Sb), 72 (82% Sb), 77 (64% Sb), 85 (79% Sb), 86 (62% Sb), 103 (85% Sb), 109 (73% S), 111 (85% Sb), 117 (81% S), 118 (83% Sb), 120 (59% S), 121 (77% Sb), 125 (68% S), 148 (94% S), 150 (89% S), 181 (100% S), 184 (99% S), 185 (97% S), 186 (97% S), 197 (94% S), 199 (94% S), 201 (99% S), 202 (99% S), 208 (85% S), 208 (86% S), 218 (90% S), 219 (90% S), 226 (93% S), 227 (93% S), 241 (82% S), 242 (82% S), 251 (85% S), 252 (86% S), 264 (85% S), 270 (87% S), 278 (83% S), 293 (83% S), 297 (92% S), 299 (86% S), 306 (87% S), 308 (84% S), 308 (85% S), 309 (83% S), 325 (79% S), 338 (79% S). In a polar crystal these are the transverse frequencies.", "The lowest frequency is too near zero to tell whether the crystal would distort, since for such a vibration a real one under 20 cm⁻¹ can't be told from an imaginary one.", "Each element's frequency in cm⁻¹, if one of its atoms moved in every primitive cell, all in step, with the other atoms held, as a root mean square over sites and directions: Sb 121 and S 221. That leaves out the forces between an atom and its own copies, the nearest 3.9 Å away, so an atom that moved alone could be far faster. The root mean square of all the frequencies at Γ, with the three acoustic ones as zero, is 188 cm⁻¹."], "on_the_method": {"caveats": ["The lowest frequency is too near zero to tell whether the crystal would distort, since for such a vibration a real one under 20 cm⁻¹ can't be told from an imaginary one."]}}, "run_times": {"this_calculation": ["VASP, SCAN forces in one displaced cell for Γ phonons, 20 runs (20 atoms, 32 k-points): 10 to 39 min each on 16 vCPUs, summing to 5.8 h."]}}